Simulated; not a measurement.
{"formula": "SrMnSnBr6", "space_group": "P-31c", "property": "altermagnetism and spin splitting", "method": {"name": "r²SCAN+U+rVV10 (U = 1.7 eV on Mn)", "program": "dft", "known_error": "Its classing of a given order agreed with a second analysis for all 137 antiferromagnets in our tests, so it is as sure as the calculated order and structure."}, "notes": ["These values belong to the calculated collinear order, which may well not be the real one, and another order would have others.", "The values leave out spin–orbit coupling.", "The remaining notes are on the crystal's structure and ground state.", "In our tests on five chlorides and bromides, the gap in r²SCAN with a U was up to 1.5 eV too narrow.", "With spin–orbit coupling a gap in r²SCAN+U+rVV10 is usually too narrow, so it needn't be nearer the real one than the gap without.", "r²SCAN+U+rVV10 can choose the wrong magnetic order, or give one to a crystal that really has none."], "values": {"is_altermagnet": false, "largest_spin_moment_within_a_sphere_μB": 4.56}, "structure": {"cell": {"a": 7.274, "c": 12.667}, "sites": [["Sr", "2c", "1/3", "2/3", 0.25], ["Mn", "2d", "2/3", "1/3", 0.25], ["Sn", "2b", 0, 0, 0], ["Br", "12i", 0.0347, 0.3627, 0.6253]], "relaxed_in": "r²SCAN+U+rVV10 (U = 1.7 eV on Mn)", "starting_structure": "a calculated one from the Alexandria database"}, "ground_state": {"method": "r²SCAN+U+rVV10", "program": "dft", "energy_above_hull_meV_per_atom": 62, "magnetic_order": "antiferromagnetic"}, "notes_on_the_results": {"notes": ["In the calculated order, spins are parallel out to 7.27 Å, and opposed in all of the Mn–Mn pairs at 7.60 Å and in all at 10.52 Å. The real crystal's pattern can be another.", "It isn't an altermagnet, since an inversion takes one spin's atoms to the other's, which makes the two spins' bands the same at every k-point. None of the orders that were searched is one.", "The remaining notes are on the crystal's structure and ground state.", "The spins lie 7.3 Å or more apart and hardly couple, so they would be paramagnetic at all but the lowest temperatures."]}}